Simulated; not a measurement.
{"formula": "SrWMnP2", "space_group": "I-4m2", "property": "orbital make-up of the electronic states", "method": {"name": "r²SCAN, with Löwdin's projections of the states", "program": "our DFT code", "known_error": "In our tests on 61 crystals, our DFT code and VASP agreed within 0.05 eV on a centre and 1 point on a share nine times in ten, but another choice of orbitals often changes a share by 10 to 60% of itself, and typically moves a centre by 0.1 eV, or by 0.3 for an early metal's d and 0.7 for a metal's p."}, "notes": ["Our DFT code projects the states on free atoms' orbitals, made orthogonal by Löwdin's method, and our own script averages over energy, so counts and shares are approximate.", "A shell's centre is the mean energy of the middle 80% of its filled states, over all its element's atoms, and its marks are the means around their 10% and 90% points. Its count includes its share of the bonds, so a formally empty shell has one too.", "Energies are from the Fermi level, and states are counted down to −12 eV, or −17 for W 5d and P 3p. A shell may have gaps between its marks, so its centre is a mean and needn't be a level. Weight in a distant band can pull a mark far out, and the centre too.", "Densities of states are of both spins, and are converged to about 5%, except beside narrow peaks and in dips. Those at the Fermi level are averaged over about 0.1 eV, so beside a steep edge they take in its tail.", "The rest of the states lies in shells that aren't named, such as most elements' outer s, or in no orbital, as between the atoms. Most metals' empty p shells aren't projected on, so their neighbours' counts and shares take in part of that weight.", "The empty d shell of Sr is projected on for the shares, and not for the counts.", "The d shell of Sr is wide enough to take in part of the neighbours' states, so its weight at the Fermi level can be too high.", "These states are calculated without spin–orbit coupling, which would split W 5d.", "The remaining notes are on the crystal's structure and ground state.", "r²SCAN can give a metal moments that are too large, or that the real one lacks, and can choose the wrong order."], "structure": {"cell": {"a": 3.915, "c": 12.518}, "sites": [["Sr", "2a", 0, 0, 0], ["W", "2c", 0, 0.5, 0.25], ["Mn", "2d", 0, 0.5, 0.75], ["P", "4e", 0, 0, 0.3614]], "relaxed_in": "r²SCAN", "starting_structure": "a calculated one from the Alexandria database"}, "values": {"filled_shells": {"W 5d": {"electrons_per_atom": 5.4, "centre_eV": -2.86, "lower_mark_eV": -6.8, "upper_mark_eV": -0.3}, "Mn 3d": {"electrons_per_atom": 5.8, "centre_eV": -2.77, "lower_mark_eV": -5.0, "upper_mark_eV": -0.9}, "P 3p": {"electrons_per_atom": 4.0, "centre_eV": -4.17, "lower_mark_eV": -5.8, "upper_mark_eV": -1.8}}, "states_at_the_fermi_level_per_eV_per_atom": 0.54, "mean_states_per_eV_per_atom_in_ranges_from_the_fermi_level": {"−1.5 to 0 eV": 0.52, "−0.3 to 0 eV": 0.65, "0 to 0.3 eV": 0.45, "0 to 1.5 eV": 0.51}, "shares_at_the_fermi_level_percent": {"W 5d": 47, "Mn 3d": 19, "P 3p": 12, "Sr 4d": 12, "the rest": 10}, "states_at_the_fermi_level_per_eV_per_atom_of_its_element": {"Sr 4d": 0.33, "W 5d": 1.26, "Mn 3d": 0.51, "P 3p": 0.17}}, "ground_state": {"method": "r²SCAN", "program": "our DFT code", "energy_above_hull_meV_per_atom": 119, "magnetic_order": "ferromagnetic"}, "notes_on_the_results": {"notes": ["Within 1.5 eV of the Fermi level the density of states, per eV and atom and averaged over about 0.1 eV, is highest (0.77) at the lower end of that range. Within 1.5 eV of the Fermi level it is lowest (0.35) at +0.35 eV."]}, "run_times": {"this_property": ["Our DFT code, r²SCAN single point with density of states, 2 runs (5 atoms, 10×10×10 k-mesh, 18×18×18 k-mesh for the density of states, spin-polarised): 36 to 37 s each on 16 vCPUs (AMD EPYC).", "Of these, the runs added for the analysis of the shells (methods run: r²SCAN) used 9.6 vCPU-minutes.", "Of these, the runs added for the analysis of the Fermi level (methods run: r²SCAN) used 9.9 vCPU-minutes.", "A calculation may also rest on runs that weren't added for it."]}}